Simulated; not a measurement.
{"formula": "RbMnCl3·2H2O", "space_group": "P-1", "property": "orbital make-up of the electronic states", "method": {"name": "r²SCAN+U (U = 1.7 eV on Mn), with Löwdin's projections of the states", "program": "our DFT code", "known_error": "In our tests on eleven compounds of Cr to Ni, VASP's U, which acts on other orbitals than our DFT code's, gave the d states 1 to 9 points more of the valence edge, in one made the lowest empty state another band's, and moved the d states' centre up by up to 0.4 eV and the anion's p down by up to 0.6 in the five where those were compared, while another choice of orbitals often changes a share by 10 to 60% of itself."}, "notes": ["Our DFT code projects the states on free atoms' orbitals, made orthogonal by Löwdin's method, and our own script averages over energy, so counts and shares are approximate.", "A shell's centre is the mean energy of the middle 80% of its filled states, over all its element's atoms, and its marks are the means around their 10% and 90% points. Its count includes its share of the bonds, so a formally empty shell has one too.", "What a shell has below the lowest energy that is counted, as in the 2s bands of N, O and F, is left out, so its count can be short.", "Energies are from the valence-band top, and states are counted down to −12 eV, or −17 for Rb 4p. A shell may have gaps between its marks, so its centre is a mean and needn't be a level. Weight in a distant band can pull a mark far out, and the centre too.", "The U lowers the filled states of the shell that it acts on and raises the empty ones, so these figures depend on its size.", "The shares of the highest filled and the lowest empty state are means over any states that are degenerate with them. Those within 0.3 eV can differ, since a flatter band nearby can outweigh that state.", "The rest of the states lies in shells that aren't named, such as most elements' outer s, or in no orbital, as between the atoms. At the lowest empty state it is so large that the named shells are a poor description. Most metals' empty p shells aren't projected on, so their neighbours' counts and shares take in part of that weight.", "These states are calculated without spin–orbit coupling, which would split Rb 4p.", "The remaining notes are on the crystal's structure and ground state.", "In our tests on five chlorides and bromides, the gap in r²SCAN with a U was up to 1.5 eV too narrow.", "r²SCAN+U can choose the wrong magnetic order, or give one to a crystal that really has none."], "caution": "The crystal's structure or ground state is in some doubt; see the notes after the results.", "structure": {"cell": {"a": 6.57, "b": 7.039, "c": 8.996, "alpha": 91.42, "beta": 108.14, "gamma": 113.24}, "sites": [["Rb", "2i", 0.235, 0.4219, 0.1791], ["Mn", "2i", 0.0054, 0.1689, 0.6707], ["O", "2i", 0.2232, 0.032, 0.8222], ["O", "2i", 0.2274, 0.7194, 0.4944], ["H", "2i", 0.2438, 0.0172, 0.9328], ["H", "2i", 0.2141, 0.6686, 0.5926], ["H", "2i", 0.3632, 0.0333, 0.8059], ["H", "2i", 0.3941, 0.7727, 0.5078], ["Cl", "2i", 0.2614, 0.2075, 0.5022], ["Cl", "2i", 0.2481, 0.5354, 0.818], ["Cl", "2i", 0.2533, 0.9204, 0.1616]], "relaxed_in": "r²SCAN+U (U = 1.7 eV on Mn)", "starting_structure": "a calculated one from the Alexandria database"}, "values": {"filled_shells": {"Rb 4p": {"electrons_per_atom": 6.0, "centre_eV": -9.38, "lower_mark_eV": -9.5, "upper_mark_eV": -9.3}, "Mn 3d": {"electrons_per_atom": 5.2, "centre_eV": -2.36, "lower_mark_eV": -4.0, "upper_mark_eV": -0.3}, "O 2p": {"electrons_per_atom": 5.1, "centre_eV": -5.12, "lower_mark_eV": -8.4, "upper_mark_eV": -2.0}, "H 1s": {"electrons_per_atom": 0.4, "centre_eV": -7.87, "lower_mark_eV": -8.4, "upper_mark_eV": -4.3}, "Cl 3p": {"electrons_per_atom": 5.7, "centre_eV": -1.96, "lower_mark_eV": -3.4, "upper_mark_eV": -1.1}}, "shares_within_0.3_eV_of_the_valence_band_top_percent": {"Cl 3p": 58, "Mn 3d": 37, "O 2p": 2, "the rest": 2}, "shares_within_0.3_eV_of_the_conduction_band_bottom_percent": {"Mn 3d": 83, "Cl 3p": 2, "H 1s": 1, "the rest": 13}, "shares_of_the_highest_filled_state_percent": {"Cl 3p": 61, "Mn 3d": 35, "O 2p": 2, "the rest": 1}, "shares_of_the_lowest_empty_state_percent": {"H 1s": 13, "Mn 3d": 1, "Cl 3p": 1, "O 2p": 1, "the rest": 84}}, "ground_state": {"method": "r²SCAN+U", "program": "our DFT code", "energy_above_hull_meV_per_atom": 0, "magnetic_order": "antiferromagnetic"}, "notes_on_the_results": {"notes": ["The highest energy at which Rb 4p holds most of the states is −9.25 eV, and the next band begins 0.75 eV above that.", "The remaining notes are on the crystal's structure and ground state.", "The crystal's relaxation moved far from the starting structure."]}, "run_times": {"this_property": ["Our DFT code, r²SCAN+U single point with density of states (44 atoms, 36 k-points, 315-point k-mesh for the density of states, spin-polarised): 4.8 min on 16 vCPUs (Intel Xeon)."]}}